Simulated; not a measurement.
{"formula": "CaGeO3", "space_group": "Pnma", "property": "point defect", "of": {"defect": "Cl on O's site", "site": ["O", "4c", 0.4882, 0.25, 0.5676]}, "method": {"name": "HSE06 supercell at one k-point, with the atoms held where r²SCAN left them after a search in PBEsol, and corrected for its size", "program": "VASP 6.6.1, with our DFT code for the band gap and the permittivities, and pydefect 0.10.1 for the correction", "known_error": "Twenty donors' levels were 0.13 eV from measured ones on average, but the eight deeper than 0.1 eV were 0.3 off and the worst 1.2."}, "notes": ["Charges from +1 to −1 were calculated, in a supercell of 80 atoms whose images lie 10.5 Å apart. There, at one mean-value k-point, away from Γ, VASP relaxed eleven defect structures with PBEsol, and then, with r²SCAN, the best at each charge that the defect held. A relaxation stops, often at its first step in the second functional, once it is predicted to gain under 4 meV more in the first or 8 meV in the second, and that gain is counted. One that runs out of steps may have up to 50 meV left. The size correction (after Kumagai and Oba) uses a static permittivity of 17.1 to 19.0 by axis. Of two sites it is on the one that is lowest at a charge of +1, by 0.04 eV in PBEsol. Its other charges were started only there, and on another site its levels may differ.", "Only the nearest neighbours are listed, so longer bonds may be left out.", "The remaining notes are on the crystal's structure and ground state.", "A real form can lie above another if it is made at high pressure or temperature. DFT can also misrank two forms, as r²SCAN puts rutile above anatase, and hcp Co above bcc.", "The gap in r²SCAN is typically 20 to 30% too narrow, by our tests."], "caution": "Some of these results are doubtful; see the notes after them.", "structure": {"cell": {"a": 5.285, "b": 7.449, "c": 5.261}, "sites": [["Ca", "4c", 0.035, 0.25, 0.493], ["Ge", "4a", 0, 0, 0], ["O", "4c", 0.4882, 0.25, 0.5676], ["O", "8d", 0.2145, 0.5351, 0.7136]], "relaxed_in": "r²SCAN", "starting_structure": "a calculated one from the Materials Project"}, "values": {"host_band_gap_eV": 3.88, "stable_charges": [1, 0], "transition_levels": [{"charges": "+1/0", "above_valence_band_eV": 3.86, "below_conduction_band_eV": 0.02, "kind": "shallow donor"}]}, "ground_state": {"method": "r²SCAN", "program": "our DFT code", "energy_above_hull_meV_per_atom": 65, "magnetic_order": "none"}, "notes_on_the_results": {"notes": ["VASP then ran HSE06 on two of the defect's structures and on the perfect cell, with the atoms held. Those are the states that were stable in r²SCAN or might become so, and the hybrid hasn't tested any other charge. The valence-band top is the perfect cell's highest level, moved by r²SCAN's step from its k-point to the true top, and the gap of 3.9 eV is HSE06's by our DFT code.", "As the Fermi level rises through the gap, the defect's charge goes from +1 to 0. (+1/0) is shallow: no deeper state of its electron was found, and a hydrogen-like model with a calculated band mass of 0.51 free-electron masses binds it by roughly 0.021 eV. No negative state was found to be stable in the gap.", "Counting from the valence-band top, the study from r²SCAN's energies, in the same gap, has (+1/0) shallow, about 0.021 eV from the conduction-band bottom by a hydrogen-like model.", "At a charge of +1, it has 2 Ge at 2.23 Å, 4 Ca at 2.47 to 3.20 Å and 2 O at 2.71 Å, where O had 2 Ge at 1.90 Å, 4 Ca at 2.32 to 2.96 Å and 2 O at 2.70 Å.", "In HSE06 some of the charge is in a band at a charge of 0, so that state is left out.", "At a charge of −1 the extra electrons spread widely from each of the search's usual starting structures that settled in PBEsol, whose conduction band lies too low. So four distorted starting structures were relaxed again at a k-point where that band lies 0.58 eV higher. None gave a settled structure with those electrons localised in the gap. A DX centre isn't ruled out.", "These further numbers aren't settled. A state at a charge of 0 isn't counted, since some of the charge is in a band. If it is counted, then by HSE06's own states, at +1 and 0, (+1/0) lies 0.41 eV inside the conduction band. The energy of so spread an electron depends on the cell. At its one k-point, the perfect crystal's lowest empty level lies 0.73 eV above the conduction-band bottom, and the electron gains up to 0.16 eV by exchange with itself.", "A shallow level's depth isn't the hybrid's own, since the model takes its mass and permittivity from the study in r²SCAN. HSE06 often makes so wide a gap too narrow, by a few tenths of an eV or, in the widest, by over 2 eV, so levels may lie further from one edge or both than is given, and one just inside the true gap may be missed.", "The remaining notes are on the crystal's structure and ground state.", "The crystal lies 65 meV per atom above another structure of this formula, one from the Materials Project in space group I4_1/a."]}, "run_times": {"this_property": ["Our DFT code, r²SCAN single point (20 atoms, 54 k-points): 9 s on 4 vCPUs (AMD EPYC).", "Our DFT code, HSE06 single point (20 atoms, 54 k-points): 46 s on 16 vCPUs (AMD EPYC).", "Our DFT code, r²SCAN single point with band energies (20 atoms, 96 k-points, bands at 4 k-points): 15 s on 4 vCPUs (AMD EPYC).", "Our DFT code, r²SCAN DFPT Γ-point phonons, permittivity and Born charges with their ground state (20 atoms, 72 k-points, further k-points of its own for the field's response): 61 s on 16 vCPUs (AMD EPYC).", "pydefect, finite-size charge corrections, 12 runs: 2 to 3 s each on 4 vCPUs, summing to 27 s.", "Its runs, timed or not, include those on the perfect crystal, and the semilocal search for the defect's structures."]}}